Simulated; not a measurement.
{"series": "SiHOCH(CH2N(CH3)2)(CH3)* → dmap* + SiH* (dmap is 1-dimethylamino-2-propoxide, C5H12NO), on the clean faces of conductors", "what_changes": "the face", "about": "These values are gathered from the members' own records, and the series may have further members that aren't given here. A pair of members is compared in the methods that have both. The methods disagree on it if two put it in opposite orders, each by more than any stated margin, and it's otherwise too close to tell if one is within that margin. Signs are counted likewise. A percentage is null where the mean size is within the margin. Agreement between methods doesn't show that they're right.", "quantities": [{"quantity": "the reaction's energy, in eV", "methods_and_checks": ["Plane-wave PAW DFT. rev-vdW-DF2 made the structures and vibrations, from starts that learned potentials proposed, and r²SCAN+rVV10, optB88-vdW and RPBE are single points on those structures. optB88-vdW is close kin to rev-vdW-DF2, so their agreement shows little, and RPBE has no dispersion, so it binds large fragments too weakly. A star marks what is adsorbed. Each fragment is alone in its cell on a clean face, where a film that grows is crowded and rough. Energies are electronic, with no zero-point energy unless they say so. Against 9 binding energies of H, O and small molecules on Ru, Rh and Ir, derived from measurements, the mean absolute error was 0.33 eV (29% of the mean size) in rev-vdW-DF2, 0.49 (43%) in r²SCAN+rVV10, 0.33 (29%) in optB88-vdW and 0.29 (25%) in RPBE. In rev-vdW-DF2, all of them were too strong. RPBE's error is mostly that of NH₃ and two alkanes, which it binds too weakly or not at all. In rev-vdW-DF2, 7 differences between them of over 0.2 eV (0.61 on average) were 25% off, and 100% had the right sign. So rev-vdW-DF2 missed our pass mark (0.2 eV and 25%, with differences under 50% off and 85% right in sign). Trends between faces are barely tested. No measured case had a halogen, a precursor or a large ligand, or was on Mo or a compound."], "members": [{"member": "Cu(111)", "rev-vdW-DF2": 0.71, "r²SCAN+rVV10": 0.46, "optB88-vdW": 0.75, "RPBE": 0.94}, {"member": "Ni(111)", "rev-vdW-DF2": 0.23, "r²SCAN+rVV10": 0.01, "optB88-vdW": 0.2, "RPBE": 0.5}, {"member": "NiSi(010)", "rev-vdW-DF2": -0.45, "r²SCAN+rVV10": -0.5, "optB88-vdW": -0.4, "RPBE": -0.47}, {"member": "NiSi(111)", "note": "SiHOCH(CH2N(CH3)2)(CH3)* moves an atom of the slab by 1.09 Å, so it doesn't simply lie on the face as that was cut.", "rev-vdW-DF2": -0.98, "r²SCAN+rVV10": -1.07, "optB88-vdW": -1.0, "RPBE": -1.19}, {"member": "NiSi₂(111)", "rev-vdW-DF2": -0.4, "r²SCAN+rVV10": -0.42, "optB88-vdW": -0.42, "RPBE": -0.44}, {"member": "δ-Ni₂Si(100)", "rev-vdW-DF2": 0.15, "r²SCAN+rVV10": -0.04, "optB88-vdW": 0.27, "RPBE": 0.19}], "agreement": {"margin": 0.05, "all methods but RPBE": {"on_each_member's_sign": {"agree": 4, "disagree": 0, "too_close_to_tell": 2}, "on_each_pair's_order": {"agree": 13, "disagree": 1, "too_close_to_tell": 1}}, "all methods": {"on_each_member's_sign": {"agree": 4, "disagree": 0, "too_close_to_tell": 2}, "on_each_pair's_order": {"agree": 13, "disagree": 1, "too_close_to_tell": 1}}, "r²SCAN+rVV10 against rev-vdW-DF2": {"on_each_member's_sign": {"agree": 4, "disagree": 0, "too_close_to_tell": 2}, "on_each_pair's_order": {"agree": 13, "disagree": 0, "too_close_to_tell": 2}, "mean_difference": -0.137, "mean_absolute_difference_as_percent_of_the_mean_size": 28.1, "mean_absolute_difference_in_changes_between_members_as_percent_of_their_mean_size": 15.9}, "optB88-vdW against rev-vdW-DF2": {"on_each_member's_sign": {"agree": 6, "disagree": 0}, "on_each_pair's_order": {"agree": 13, "disagree": 1, "too_close_to_tell": 1}, "mean_difference": 0.0233, "mean_absolute_difference_as_percent_of_the_mean_size": 9.6, "mean_absolute_difference_in_changes_between_members_as_percent_of_their_mean_size": 9.2}, "RPBE against rev-vdW-DF2": {"on_each_member's_sign": {"agree": 6, "disagree": 0}, "on_each_pair's_order": {"agree": 14, "disagree": 0, "too_close_to_tell": 1}, "mean_difference": 0.045, "mean_absolute_difference_as_percent_of_the_mean_size": 27.7, "mean_absolute_difference_in_changes_between_members_as_percent_of_their_mean_size": 29.6}}}, {"quantity": "the barrier, as the rise from the reactants to the highest of them, the top and the products, in eV", "methods_and_checks": ["Plane-wave PAW DFT. rev-vdW-DF2 made the structures and vibrations, from starts that learned potentials proposed, and r²SCAN+rVV10, optB88-vdW and RPBE are single points on those structures. optB88-vdW is close kin to rev-vdW-DF2, so their agreement shows little, and RPBE has no dispersion, so it binds large fragments too weakly. A star marks what is adsorbed. Each fragment is alone in its cell on a clean face, where a film that grows is crowded and rough. Energies are electronic, with no zero-point energy unless they say so. Against 15 barriers of small molecules on Ru, Rh, Ir and NiAl, derived from measurements (three are those of functionals that match molecular beams, one of them RPBE), the mean absolute error was 0.41 eV (46% of the mean size) in rev-vdW-DF2, 0.50 (55%) in r²SCAN+rVV10, 0.35 (39%) in optB88-vdW and 0.16 (18%) in RPBE. On average rev-vdW-DF2 put the 7 from the gas 0.56 eV (77%) too low, the 5 splittings on the surface 0.29 eV (31%) too low and the 3 recombinations 0.28 eV (22%) too high. In rev-vdW-DF2, 29 differences between them of over 0.2 eV (0.87 on average) were 58% off, and 86% had the right sign. So rev-vdW-DF2 missed our pass mark (0.2 eV and 25%, with differences under 50% off and 85% right in sign). RPBE met it. Trends between faces are barely tested. No measured case had a halogen, a precursor or a large ligand, or was on Mo or a silicide."], "members": [{"member": "Cu(111)", "rev-vdW-DF2": 1.16, "r²SCAN+rVV10": 1.05, "optB88-vdW": 1.18, "RPBE": 1.43}, {"member": "Ni(111)", "rev-vdW-DF2": 0.95, "r²SCAN+rVV10": 0.87, "optB88-vdW": 0.91, "RPBE": 1.17}, {"member": "NiSi(010)", "rev-vdW-DF2": 0.02, "r²SCAN+rVV10": 0.06, "optB88-vdW": 0.09, "RPBE": 0.19}, {"member": "NiSi(111)", "note": "SiHOCH(CH2N(CH3)2)(CH3)* moves an atom of the slab by 1.09 Å, so it doesn't simply lie on the face as that was cut. On a rigid slab the saddle has no imaginary mode, so its lowest one is left out of the rates. ", "rev-vdW-DF2": 0.02, "r²SCAN+rVV10": 0.01, "optB88-vdW": 0.01, "RPBE": 0.03}, {"member": "NiSi₂(111)", "rev-vdW-DF2": 0.2, "r²SCAN+rVV10": 0.2, "optB88-vdW": 0.19, "RPBE": 0.27}, {"member": "δ-Ni₂Si(100)", "rev-vdW-DF2": 0.9, "r²SCAN+rVV10": 0.75, "optB88-vdW": 1.03, "RPBE": 1.14}], "agreement": {"margin": 0.05, "all methods but RPBE": {"on_each_member's_sign": {"agree": 4, "disagree": 0, "too_close_to_tell": 2}, "on_each_pair's_order": {"agree": 13, "disagree": 1, "too_close_to_tell": 1}}, "all methods": {"on_each_member's_sign": {"agree": 4, "disagree": 0, "too_close_to_tell": 2}, "on_each_pair's_order": {"agree": 13, "disagree": 1, "too_close_to_tell": 1}}, "r²SCAN+rVV10 against rev-vdW-DF2": {"on_each_member's_sign": {"agree": 4, "disagree": 0, "too_close_to_tell": 2}, "on_each_pair's_order": {"agree": 13, "disagree": 0, "too_close_to_tell": 2}, "mean_difference": -0.0517, "mean_absolute_difference_as_percent_of_the_mean_size": 12.0, "mean_absolute_difference_in_changes_between_members_as_percent_of_their_mean_size": 14.7}, "optB88-vdW against rev-vdW-DF2": {"on_each_member's_sign": {"agree": 4, "disagree": 0, "too_close_to_tell": 2}, "on_each_pair's_order": {"agree": 13, "disagree": 0, "too_close_to_tell": 2}, "mean_difference": 0.0267, "mean_absolute_difference_as_percent_of_the_mean_size": 8.6, "mean_absolute_difference_in_changes_between_members_as_percent_of_their_mean_size": 12.2}, "RPBE against rev-vdW-DF2": {"on_each_member's_sign": {"agree": 4, "disagree": 0, "too_close_to_tell": 2}, "on_each_pair's_order": {"agree": 13, "disagree": 0, "too_close_to_tell": 2}, "mean_difference": 0.163, "mean_absolute_difference_as_percent_of_the_mean_size": 30.2, "mean_absolute_difference_in_changes_between_members_as_percent_of_their_mean_size": 20.2}}}]}